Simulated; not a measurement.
{"material": "amorphous SiO₂/largely crystalline HfO₂ with an oxide layer of 75% Ti and 25% Mg", "family": "dipole layers between amorphous silica and largely crystalline hafnia", "design": {"dopant": "Mg", "codopant": "Ti", "share": 75}, "added_cations_1e14_per_cm2": {"Mg": 1.81, "Ti": 5.44}, "method": "Learned potentials made this structure. NEP89 quenched the two films, and PET-MAD relaxed them, and then, with every mass set to 25 u, melted the middle of the stack at 5000 K, held it at 3200 K for 4.5 ps, cooled it to 1400 K in 9 ps and then to 100 K, and relaxed it. r²SCAN at 500 eV (PAW, Γ point, dipole correction) then relaxed it for up to 12 steps, towards 0.12 eV/Å. Atoms tagged 0 stayed where the potentials put them, and those tagged 2 moved as one body. The undoped stacks' and crystalline oxides' values were calculated beforehand in the DFT code, with the same PAW files. A threshold shift is the vacuum step of a blank, which is the same stack with a layer of HfO₂, less this stack's.", "check_against_measurements": "This method missed its check: for six elements, differences between mean shifts were 0.32 V off, where 0.25 was allowed and predicting no change gives 0.44. That supports a large change's direction, and not its size. The other quantities are unchecked. Measured with Ti alone, in other stacks: about +0.25 V for 1 nm of its oxide (Maeng et al., Applied Physics Letters 96, 082905, 2010).", "limits": "There is no silicon channel, gate metal or fixed charge, and the layer was put at the interface by hand. The potentials have no explicit long-range electrostatics. PET-MAD's energies favour large dipoles more than r²SCAN's do, so it probably exaggerates differences between layers. The slab's free faces can set its gap. The melt's height is fixed by an assumed volume for each oxide, which the added thickness mostly repeats.", "note": "This is one small glass. Its step scatters from glass to glass by 0.6 to 1.2 V, depending on the layer, so only the mean of many is a prediction. A state's shares are as the DFT code divides it among the atoms, and another division would give other shares.", "zero_of_the_shifts": "The blank only adds HfO₂ to HfO₂, which should shift nothing, yet its vacuum step lies 0.26 ± 0.05 V from that of the stack with no layer, for an unknown cause. So the zero of these shifts is unsure by about that much, and those from the blank were mostly more negative than the measured ones. This layer's mean shift is negative from the blank and positive from the stack with no layer, so the calculation doesn't show which way it moves a threshold.", "threshold_shift_of_all_cells_V": {"mean": -0.209, "standard_error": 0.064, "cells": 125, "mean_from_the_stack_with_no_layer": 0.057}, "r2SCAN": {"vacuum_step_hafnia_less_silica_eV": -0.964, "slab_gap_eV": 2.985, "highest_filled_state_shares": {"O": 0.95, "Si": 0.0, "Hf": 0.04, "Ti": 0.0, "Mg": 0.0}, "lowest_empty_state_shares": {"O": 0.22, "Si": 0.01, "Hf": 0.01, "Ti": 0.76, "Mg": 0.0}, "threshold_shift_V": -0.659, "largest_force_left_eV_per_angstrom": 0.057, "dopants": {"Mg": {"effective_coordination_number": 4.67, "oxygen_bond_angstrom": 2.017, "share_of_its_oxygens_on_Si": 0.4, "share_of_its_oxygens_on_Hf": 0.6}, "Ti": {"effective_coordination_number": 4.45, "oxygen_bond_angstrom": 1.866, "share_of_its_oxygens_on_Si": 0.35, "share_of_its_oxygens_on_Hf": 0.61}}, "Si_O_Si_bridges": 41, "oxygens_on_one_Si": 14, "O_O_bonds": 0}, "structure_from_the_learned_potentials": {"cell_angstrom": [10.5, 10.5, 29.0], "elements": "O Si O Si O O O Si Si Si Si O O O O O O O Si O O O O O O O O Si Si O O O Si Si Si Si O O O O O Si O Si Si O O Si O O O Si Si Si O O Si O O O O O O O O O O Si Si O O Si O O O O Hf O Hf O Hf O O O O O O O Hf O O O O Hf O Hf Hf Hf Hf Hf O O O O O O O O Hf Hf O O O O O O O O Hf Hf O O Hf O Hf O O Hf O Hf O Hf O O Hf O Hf O Hf Hf O Hf O O O O Ti Ti Mg O Ti Ti O Ti O O O O O O O Mg Ti O O O", "tags": "1110001101110111100011001101110100101100111100011110000000010000010000011221121111111212211212212211222212111121112221121222222221121121221211221111111111111111111111", "positions_angstrom": [[10.02, 5.066, 12.108], [2.302, 3.582, 14.187], [6.376, 2.57, 10.144], [8.991, 2.382, 6.576], [5.299, 9.043, 7.476], [9.316, 6.219, 5.49], [3.273, 3.891, 17.359], [7.262, 7.491, 11.933], [4.609, 7.704, 8.058], [1.574, 3.022, 11.115], [6.462, 3.048, 11.682], [1.024, 7.361, 11.445], [9.418, 9.768, 7.838], [4.349, 6.655, 12.167], [8.197, 4.583, 10.154], [6.533, 6.553, 10.736], [4.285, 5.231, 9.816], [3.86, 3.095, 8.364], [1.38, 1.75, 6.935], [6.755, 5.609, 5.483], [1.963, 3.508, 12.602], [4.505, 7.76, 9.665], [10.026, 8.776, 5.489], [5.055, 3.831, 6.224], [5.676, 4.319, 12.301], [8.53, 1.105, 10.281], [8.08, 2.36, 7.93], [4.872, 6.509, 10.63], [10.146, 6.484, 11.333], [6.624, 0.76, 14.899], [10.437, 7.407, 7.688], [6.988, 9.028, 11.798], [5.292, 5.45, 6.156], [2.692, 6.386, 6.507], [2.511, 0.638, 9.59], [8.342, 5.941, 9.116], [8.901, 7.347, 11.914], [9.928, 6.168, 9.761], [0.071, 2.704, 6.849], [8.96, 0.892, 5.872], [2.0, 4.107, 9.99], [1.156, 6.19, 18.673], [10.45, 2.882, 10.945], [0.908, 8.953, 11.064], [9.948, 10.167, 6.34], [8.339, 5.241, 7.675], [8.464, 3.611, 5.657], [7.457, 1.595, 9.253], [0.684, 9.765, 12.42], [0.523, 7.619, 18.188], [6.033, 1.862, 12.756], [4.161, 2.634, 6.842], [5.199, 0.071, 7.99], [8.218, 5.172, 6.056], [0.951, 0.298, 6.337], [2.693, 2.35, 6.17], [10.4, 7.28, 6.057], [2.547, 5.174, 7.6], [3.906, 0.121, 8.969], [1.95, 9.685, 10.097], [8.208, 7.57, 8.957], [5.4, 6.366, 7.523], [3.919, 6.022, 5.473], [6.625, 0.3, 8.698], [1.715, 1.569, 8.499], [8.926, 0.478, 13.235], [4.995, 1.237, 6.864], [9.597, 8.398, 8.688], [3.162, 4.442, 8.928], [3.12, 7.67, 7.401], [1.366, 6.71, 5.656], [9.225, 3.898, 11.276], [5.529, 5.796, 15.324], [1.828, 9.695, 23.522], [1.829, 6.197, 23.527], [8.163, 7.686, 17.302], [6.887, 6.306, 18.165], [1.826, 2.695, 23.523], [5.697, 9.758, 16.497], [8.015, 6.73, 19.674], [6.711, 0.94, 19.283], [2.187, 9.281, 16.566], [2.764, 6.312, 18.987], [8.177, 10.053, 19.628], [2.897, 2.779, 19.617], [4.233, 4.448, 21.513], [2.411, 1.628, 10.886], [9.483, 4.453, 21.512], [2.979, 7.946, 23.098], [5.288, 9.909, 19.869], [0.238, 9.73, 19.921], [9.486, 7.945, 21.514], [2.744, 9.362, 19.316], [2.975, 0.946, 23.096], [6.754, 0.948, 21.71], [3.466, 0.846, 19.448], [0.393, 9.695, 21.993], [5.644, 6.197, 21.998], [4.188, 7.951, 19.396], [9.132, 8.35, 19.192], [9.48, 0.952, 21.51], [1.508, 4.448, 21.708], [9.519, 9.699, 23.461], [9.517, 2.7, 23.463], [8.319, 4.818, 17.781], [9.521, 6.197, 23.469], [6.93, 0.414, 17.461], [4.224, 0.688, 17.629], [4.252, 4.241, 19.261], [9.4, 4.134, 19.304], [6.758, 4.448, 21.707], [4.257, 10.498, 15.132], [6.858, 6.736, 13.344], [0.177, 5.9, 19.938], [4.229, 0.947, 21.513], [7.08, 6.197, 23.526], [4.27, 9.698, 23.471], [0.839, 0.635, 15.101], [9.74, 4.07, 16.092], [8.225, 0.948, 23.095], [5.325, 6.182, 19.813], [4.27, 6.195, 23.466], [8.229, 7.946, 23.097], [1.513, 7.946, 21.707], [2.976, 4.445, 23.097], [7.077, 2.699, 23.524], [6.76, 7.946, 21.709], [5.64, 2.698, 21.997], [7.079, 9.696, 23.524], [9.802, 1.018, 19.138], [1.006, 3.798, 15.117], [5.641, 9.696, 21.998], [0.294, 2.706, 19.922], [0.658, 4.895, 17.807], [0.39, 2.698, 21.994], [8.066, 3.144, 12.211], [8.227, 4.448, 23.096], [1.504, 0.946, 21.706], [2.577, 0.667, 16.14], [0.392, 6.198, 21.997], [5.428, 2.548, 19.786], [8.177, 7.477, 15.238], [4.235, 7.953, 21.516], [4.267, 2.697, 23.465], [5.382, 8.05, 17.808], [5.434, 2.929, 15.427], [1.185, 9.421, 18.058], [5.222, 5.677, 13.488], [1.514, 3.054, 18.197], [8.202, 2.327, 19.486], [10.378, 10.117, 14.036], [4.62, 4.372, 16.151], [6.536, 8.56, 15.28], [5.004, 1.552, 14.366], [8.639, 2.78, 15.016], [1.679, 0.962, 18.082], [10.015, 9.003, 10.159], [9.994, 2.678, 17.66], [3.065, 2.151, 14.608], [3.51, 4.688, 14.42], [5.591, 4.705, 17.759], [8.508, 10.097, 11.375], [7.805, 1.738, 13.903], [8.977, 5.685, 15.287], [9.978, 9.995, 17.684], [9.663, 8.649, 14.743]]}, "structure_after_r2SCAN": {"cell_angstrom": [10.5, 10.5, 29.0], "elements": "O Si O Si O O O Si Si Si Si O O O O O O O Si O O O O O O O O Si Si O O O Si Si Si Si O O O O O Si O Si Si O O Si O O O Si Si Si O O Si O O O O O O O O O O Si Si O O Si O O O O Hf O Hf O Hf O O O O O O O Hf O O O O Hf O Hf Hf Hf Hf Hf O O O O O O O O Hf Hf O O O O O O O O Hf Hf O O Hf O Hf O O Hf O Hf O Hf O O Hf O Hf O Hf Hf O Hf O O O O Ti Ti Mg O Ti Ti O Ti O O O O O O O Mg Ti O O O", "tags": "1110001101110111100011001101110100101100111100011110000000010000010000011221121111111212211212212211222212111121112221121222222221121121221211221111111111111111111111", "positions_angstrom": [[10.089, 4.998, 12.039], [2.392, 3.46, 14.079], [6.379, 2.604, 10.039], [8.991, 2.382, 6.576], [5.299, 9.043, 7.476], [9.316, 6.219, 5.49], [3.309, 3.66, 17.11], [7.303, 7.36, 11.866], [4.609, 7.704, 8.058], [1.586, 2.965, 11.062], [6.488, 2.995, 11.593], [1.074, 7.305, 11.354], [9.418, 9.768, 7.838], [4.452, 6.619, 12.138], [8.258, 4.537, 10.115], [6.598, 6.44, 10.624], [4.282, 5.217, 9.805], [3.86, 3.095, 8.364], [1.38, 1.75, 6.935], [6.755, 5.609, 5.483], [2.022, 3.481, 12.512], [4.543, 7.744, 9.666], [10.026, 8.776, 5.489], [5.055, 3.831, 6.224], [5.671, 4.222, 12.231], [8.495, 1.09, 10.284], [8.08, 2.36, 7.93], [4.924, 6.472, 10.595], [10.198, 6.424, 11.286], [6.676, 0.571, 14.651], [10.437, 7.407, 7.688], [6.958, 8.88, 11.731], [5.292, 5.45, 6.156], [2.692, 6.386, 6.507], [2.497, 0.602, 9.558], [8.342, 5.941, 9.116], [8.949, 7.273, 11.893], [9.936, 6.161, 9.718], [0.071, 2.704, 6.849], [8.96, 0.892, 5.872], [1.98, 4.072, 9.948], [1.118, 5.973, 18.401], [10.465, 2.793, 10.918], [0.953, 8.899, 11.0], [9.948, 10.167, 6.34], [8.339, 5.241, 7.675], [8.464, 3.611, 5.657], [7.455, 1.594, 9.229], [0.912, 9.699, 12.372], [0.506, 7.394, 17.873], [6.08, 1.715, 12.544], [4.161, 2.634, 6.842], [5.199, 0.071, 7.99], [8.218, 5.172, 6.056], [0.951, 0.298, 6.337], [2.693, 2.35, 6.17], [10.4, 7.28, 6.057], [2.547, 5.174, 7.6], [3.906, 0.121, 8.969], [1.914, 9.628, 9.946], [8.208, 7.57, 8.957], [5.4, 6.366, 7.523], [3.919, 6.022, 5.473], [6.625, 0.3, 8.698], [1.715, 1.569, 8.499], [8.994, 0.29, 13.048], [4.995, 1.237, 6.864], [9.597, 8.398, 8.688], [3.162, 4.442, 8.928], [3.12, 7.67, 7.401], [1.366, 6.71, 5.656], [9.261, 3.839, 11.226], [5.636, 5.638, 15.276], [1.761, 9.447, 23.236], [1.762, 5.949, 23.241], [8.192, 7.452, 17.061], [6.847, 6.074, 17.871], [1.759, 2.446, 23.237], [5.735, 9.512, 16.208], [7.934, 6.488, 19.398], [6.653, 0.679, 18.998], [2.212, 9.101, 16.282], [2.718, 6.088, 18.73], [8.138, 9.792, 19.334], [2.844, 2.558, 19.357], [4.166, 4.199, 21.227], [2.414, 1.563, 10.865], [9.416, 4.205, 21.226], [2.912, 7.698, 22.812], [5.25, 9.644, 19.59], [0.197, 9.489, 19.625], [9.419, 7.697, 21.228], [2.716, 9.132, 19.013], [2.908, 0.697, 22.809], [6.687, 0.7, 21.424], [3.431, 0.63, 19.187], [0.326, 9.447, 21.707], [5.577, 5.949, 21.711], [4.16, 7.728, 19.109], [9.11, 8.081, 18.936], [9.412, 0.704, 21.224], [1.441, 4.199, 21.422], [9.452, 9.451, 23.175], [9.45, 2.451, 23.177], [8.336, 4.607, 17.489], [9.454, 5.949, 23.183], [6.955, 0.157, 17.188], [4.266, 0.501, 17.392], [4.218, 3.998, 19.019], [9.338, 3.87, 19.038], [6.691, 4.2, 21.421], [4.306, 10.298, 14.874], [6.945, 6.522, 13.232], [0.1, 5.714, 19.644], [4.162, 0.698, 21.227], [7.013, 5.948, 23.24], [4.203, 9.45, 23.185], [0.882, 0.586, 14.935], [9.784, 3.901, 15.885], [8.158, 0.699, 22.809], [5.267, 5.959, 19.522], [4.203, 5.946, 23.18], [8.162, 7.698, 22.811], [1.446, 7.698, 21.421], [2.908, 4.196, 22.811], [7.01, 2.451, 23.238], [6.693, 7.697, 21.423], [5.573, 2.45, 21.711], [7.012, 9.447, 23.238], [9.731, 0.771, 18.847], [1.09, 3.631, 14.995], [5.574, 9.448, 21.712], [0.236, 2.458, 19.647], [0.66, 4.659, 17.553], [0.323, 2.449, 21.708], [8.081, 3.102, 12.15], [8.16, 4.199, 22.81], [1.437, 0.698, 21.42], [2.648, 0.478, 15.919], [0.325, 5.95, 21.711], [5.359, 2.275, 19.518], [8.325, 7.312, 15.026], [4.168, 7.704, 21.23], [4.2, 2.448, 23.179], [5.369, 7.818, 17.509], [5.57, 2.774, 15.16], [1.161, 9.2, 17.759], [5.275, 5.571, 13.445], [1.48, 2.817, 17.938], [8.134, 2.082, 19.198], [10.462, 10.004, 13.91], [4.705, 4.134, 15.978], [6.682, 8.407, 15.001], [5.076, 1.364, 14.152], [8.745, 2.548, 14.813], [1.699, 0.745, 17.812], [10.007, 8.982, 10.173], [9.956, 2.448, 17.405], [3.162, 2.021, 14.434], [3.59, 4.578, 14.314], [5.65, 4.382, 17.59], [8.423, 9.993, 11.25], [7.882, 1.569, 13.691], [9.068, 5.501, 15.024], [9.969, 9.792, 17.379], [9.828, 8.484, 14.59]]}, "run_times": ["melt and quench of 2 cells with the learned potential PET-MAD, 64 runs (166 atoms): 2,293 to 5,733 s each on 4 vCPUs (AMD EPYC, Intel Xeon).", "r²SCAN relaxation, 127 runs (166 atoms): 90 to 1,188 s each on 16 vCPUs (AMD EPYC, Intel Xeon).", "HSE06 single point, 4 runs (166 atoms): 429 to 590 s each on 16 vCPUs (AMD EPYC)."]}